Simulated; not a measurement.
{"formula": "RbBr·H2O", "space_group": "Pmma", "property": "band gap", "method": {"name": "HSE06, without phonons or spin–orbit coupling, but for the values that name the coupling", "program": "dft", "known_error": "In our tests on crystals other than halides to which it gave 4 to 6 eV, HSE06 missed 14 measured band gaps by 0.4 eV on average, nearly always too narrow, and 28 edges of absorption by as much, either way."}, "notes": ["The change that spin–orbit coupling makes to the gap is from HSE06 made self-consistent with it."], "structure": {"cell": {"a": 8.595, "b": 4.774, "c": 5.466}, "sites": [["Rb", "2a", 0, 0, 0], ["O", "2e", 0.25, 0, 0.354], ["H", "4k", 0.25, 0.1609, 0.464], ["Br", "2f", 0.25, 0.5, 0.7754]], "relaxed_in": "r²SCAN+rVV10", "starting_structure": "a calculated one, made by putting other elements into a structure from the Materials Project or the Crystallography Open Database and relaxing it with the learned potential PET-OMat"}, "values": {"band_gap_eV": 5.58, "gap_type": "direct", "valence_top_at": "Γ", "conduction_bottom_at": "Γ", "least_direct_gap_eV": 5.58, "band_gap_with_spin_orbit_eV": 5.46, "least_direct_gap_with_spin_orbit_eV": 5.46}, "ground_state": {"method": "r²SCAN+rVV10", "program": "dft", "energy_above_hull_meV_per_atom": 35, "band_gap_eV": 4.82, "magnetic_order": "none"}, "run_times": {"this_property": ["HSE06 single point with band energies (10 atoms, 24 k-points, bands at 5 k-points): 6 s on 16 vCPUs (Intel Xeon).", "r²SCAN+SOC single point with band energies (10 atoms, 36 k-points, with a search for the band edges over many further k-points): 9 s on 16 vCPUs (Intel Xeon).", "HSE06+SOC single point (10 atoms, 24 k-points): 23 s on 16 vCPUs (AMD EPYC).", "r²SCAN single point, 2 runs (10 atoms): 8 s (48 k-points) and 15 s (180 k-points) on 4 vCPUs (Intel Xeon).", "r²SCAN single point with band energies, 2 runs (10 atoms, 48 k-points): 9 s (bands at 4 k-points) and 12 s (bands at 72 k-points) on 4 vCPUs (Intel Xeon).", "Together these used 13 vCPU-minutes."]}}